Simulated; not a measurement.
{"material": "amorphous Sb₁₉Se₄₀.₅Te₄₀.₅", "family": "chalcogenide glasses", "design": {"Ge": 0, "As": 0, "Sb": 19, "Si": 0, "Ga": 0, "chalcogens": {"Te": 50, "Se": 50}}, "nominal_atomic_percent": {"Sb": 19, "Se": 40.5, "Te": 40.5}, "method": "A learned potential (a NEP fitted to r²SCAN-D3) cooled 16 melts of about 400 atoms from 1400 K at 0.5 K/ps in LAMMPS. The melts were cooled under 0.1 GPa, which was then released. The densities and neighbours are the potential's, at 300 K, over the 16 that stayed amorphous. The mean coordination counts an atom's neighbours, which lie within 1.18 times the sum of the covalent radii. The neighbours are counted in the same way. The rest are means over small cells, which the potential quenched faster. r²SCAN-D3 in the DFT code relaxed the atoms without spin, in a cell whose volume the potential had set, and HSE06 was run on the result. A gap lies between a cell's highest filled and lowest empty levels at Γ. The gap without tail states leaves about four orbitals per hundred atoms out of each band. The formation energy is from the elements' crystals, with no correction. The quench is many orders of magnitude faster than any real melt's, and the glass has no hydrogen or pores, so a deposited film may be denser or lighter. This composition may crystallise or unmix when it is really melted. In tests r²SCAN-D3 lowered the potential's resting cells by 20 to 75 meV/atom, so the potential's structures are approximate. No glass with Sb and without Ge was compared with measurements. In such selenides this potential has given Sb four Se at 2.72 Å, where measured Ge–Ga–Sb–Se glasses have three at 2.58 Å, so this network may be its artefact.", "check_against_measurements": {"summary": "This method's density was compared with 44 bulk chalcogenide glasses. It was 5% low on average and 12% low at worst, and a change between any two was off by 4.4% (root mean square). Between like glasses of one series it did no better than keeping the volume of an atom constant. The error follows the composition, for a reason that is unchecked. Ge–As–Se glasses with at most 25% Ge and at least 60% Se were 6 to 10% too light and GeS₂ 12%, while selenides with 33 to 40% Ge were within 2%, glasses with Ga within about 3%, and tellurides 0 to 5% too light. The number density is the same quantity over the known mean mass, so it has the same errors. No deposited film was compared, and nor was any gap, formation energy or coordination number.", "properties": {"density": {"bar": "met", "least_change_taken_as_resolved": "13%"}, "number density": {"bar": "met", "least_change_taken_as_resolved": "13%"}}}, "density_g_per_cm3": {"mean": 5.411, "standard_error": 0.006}, "atoms_per_nm3": {"mean": 30.514, "standard_error": 0.032}, "mean_coordination": {"mean": 2.534, "standard_error": 0.012}, "formation_energy_ev_per_atom": {"mean": -0.014, "standard_error": 0.002}, "r2scan_gap_ev": {"mean": 0.317, "standard_error": 0.025}, "r2scan_gap_without_tail_states_ev": {"mean": 0.902, "standard_error": 0.064}, "hse06_gap_ev": {"mean": 0.484, "standard_error": 0.049}, "hse06_gap_without_tail_states_ev": {"mean": 1.199, "standard_error": 0.086}, "each_glass_density_g_per_cm3": [5.408, 5.385, 5.421, 5.423, 5.427, 5.417, 5.423, 5.393, 5.386, 5.392, 5.383, 5.429, 5.464, 5.423, 5.422, 5.385], "neighbours": {"Sb": {"Se": {"number": 3.28, "distance_angstrom": 2.704}, "Te": {"number": 0.482, "distance_angstrom": 3.027}}, "Se": {"Sb": {"number": 1.539, "distance_angstrom": 2.704}, "Se": {"number": 0.052, "distance_angstrom": 2.376}, "Te": {"number": 0.559, "distance_angstrom": 2.621}}, "Te": {"Sb": {"number": 0.226, "distance_angstrom": 3.027}, "Se": {"number": 0.559, "distance_angstrom": 2.621}, "Te": {"number": 1.557, "distance_angstrom": 2.885}}}, "small_cells": {"asked": 6, "relaxed": 6, "with_hse06": 6, "whose_relaxation_ended_early": 0, "with_crystalline_order": 0}, "run_times": ["a learned potential's quench at 0.5 K/ps in LAMMPS, 4 melts to a run, 4 runs (400 atoms): 4,528 to 5,902 s each on 4 vCPUs (AMD EPYC).", "a learned potential's quench of 6 small cells in LAMMPS (82 atoms): 258 s on 4 vCPUs (AMD EPYC).", "r²SCAN-D3 relaxation, 6 runs (78 to 82 atoms): 251 to 1,089 s each on 16 vCPUs (AMD EPYC, Intel Xeon).", "r²SCAN-D3 single point, 6 runs (78 to 82 atoms): 11 to 22 s each on 16 vCPUs (AMD EPYC, Intel Xeon).", "HSE06 single point, 6 runs (78 to 82 atoms): 34 to 69 s each on 16 vCPUs (AMD EPYC, Intel Xeon)."]}